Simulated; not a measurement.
{"formula": "Rb2Li2NpTe4", "space_group": "C2/m", "property": "magnetic ground state among collinear orders", "method": {"name": "r²SCAN+rVV10", "program": "dft", "known_error": "On compounds of Ce, Yb and the actinides in our tests, it told rightly whether a magnet has a net moment or is an antiferromagnet in 29 of 41, and gave moments to 30 of 43 that have no magnetic order."}, "notes": ["The moments are spins alone, and a site's is that within a sphere whose radius is about 0.4 of its atom's shortest bond.", "A label such as Te1 counts that element's sites, in the structure's order.", "The values with spin–orbit coupling rest on a further run, with no atom moved and the spins started along c. All the others leave it out. A small change in an actinide's spin doesn't show that the coupling matters little.", "A partly filled 5f shell has several states in r²SCAN, and a calculation can end in one that is up to 0.1 eV per atom above the lowest, with another gap and another ranking of the magnetic orders.", "The moments on neptunium are the spins alone, without the orbital moment, which opposes the spin and is usually as large or larger. The real moments on neptunium, and their order, may be quite different, or they may vanish.", "The fillings of the 5f orbitals in these states weren't compared, so some of the difference between them may not be a coupling of the spins.", "With moments on an open 5f shell, the gap in r²SCAN+rVV10 was typically one to two thirds of HSE06's in our tests, both without spin–orbit coupling, which may narrow them.", "With spin–orbit coupling a gap in r²SCAN+rVV10 is usually too narrow, so it needn't be nearer the real one than the gap without."], "caution": "Some of these results are doubtful; see the notes after them.", "values": {"magnetic_order": "antiferromagnetic", "kind_of_order_is_decided_in_this_method": true, "net_moment_μB_per_formula_unit": 0.0, "site_moments_μB": {"Np": [3.3, -3.3], "Te1": [0.05, -0.05]}, "with_spin_orbit": {"sizes_of_spin_moments_μB": {"Np": 3.11}}, "without_it_on_the_same_k_points": {"sizes_of_spin_moments_μB": {"Np": 3.3}}, "list_of_orders": [{"order": "the ground state's order (spins opposed in all of the Np–Np pairs at 4.54 Å, all at 8.42 Å and half at 8.63 Å)", "energy_meV_per_magnetic_atom": -128}, {"order": "spins opposed in all of the Np–Np pairs at 4.54 Å, none at 8.42 Å and half at 8.63 Å", "energy_meV_per_magnetic_atom": -126}, {"order": "spins opposed in none of the Np–Np pairs at 4.54 Å, all at 8.42 Å and none at 8.63 Å", "energy_meV_per_magnetic_atom": -2.5}, {"order": "spins opposed in none of the Np–Np pairs at 4.54 Å, all at 8.42 Å and all at 8.63 Å", "energy_meV_per_magnetic_atom": -0.2}, {"order": "parallel spins", "energy_meV_per_magnetic_atom": 0}]}, "structure": {"cell": {"a": 16.539, "b": 4.556, "c": 8.437, "beta": 109.84}, "sites": [["Rb", "4i", 0.1368, 0, 0.5648], ["Li", "4i", 0.3178, 0, 0.0123], ["Np", "2a", 0, 0, 0], ["Te", "4i", 0.1946, 0, 0.1765], ["Te", "4i", 0.4845, 0, 0.2359]], "relaxed_in": "r²SCAN+rVV10", "starting_structure": "a calculated one from the Alexandria database"}, "ground_state": {"method": "r²SCAN+rVV10", "program": "dft", "energy_above_hull_meV_per_atom": 2}, "notes_on_the_results": {"notes": ["By their coarse meshes of k-points, the list's energies can be several meV off.", "Spins are opposed in all of the Np–Np pairs at 4.56 Å. The spins form alternating (1 1 −1) layers, 4.0 Å apart.", "This is the lowest state found from six collinear starts. The list's distances and energies, per Np, are from rougher runs with fewer k-points, on the structure relaxed from parallel spins. With the two compared states relaxed and with the full k-points, this state lies 133 meV per Np below parallel spins. The list leaves out further states, from +1.6 up."]}}